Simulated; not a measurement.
{"formula": "InSn3", "space_group": "P-6m2", "property": "plasma frequency and Fermi velocity", "method": {"name": "r²SCAN", "program": "The DFT code and BoltzTraP2 26.3.1", "known_error": "In our tests on 28 metals, its plasma frequencies missed the measured ones by 13% in the median and were mostly too high, most of all in the magnets Fe and FeSn, at 1.7 and 2.6 times the measured."}, "notes": ["BoltzTraP2 interpolated the bands from 2439 irreducible k-points. The sums over the Fermi surface are at 300 K, without spin–orbit coupling. The plasma frequency is Drude's, unscreened. All electrons are taken to have one mean free path λ, which isn't calculated. Correlations that make electrons heavier are left out.", "The remaining notes are on the crystal's structure and ground state.", "r²SCAN puts grey tin, the reference for Sn, about 0.1 eV per atom too far below white tin, the metal (against the real difference in Mehl et al., arXiv:2010.07168). So a metal's formation energy can be about 0.1 eV too high for each Sn atom, as our fit to measured intermetallics also finds, with a wide scatter. That changes its energy above the hull only where elemental Sn is a competing phase."], "caution": "The crystal's structure or ground state is in some doubt; see the notes after the results.", "structure": {"cell": {"a": 3.335, "c": 11.138}, "sites": [["In", "1a", 0, 0, 0], ["Sn", "1b", 0, 0, 0.5], ["Sn", "2h", "1/3", "2/3", 0.25]], "relaxed_in": "r²SCAN", "starting_structure": "a calculated one from the Alexandria database"}, "values": {"plasma_frequency_eV": 9.22, "rms_fermi_velocity_1e5_m_per_s": 12.9, "resistivity_times_mean_free_path_1e-16_ohm_m2": 7.82, "lowest_plasma_frequency_eV": 8.56, "highest_plasma_frequency_eV": 9.53, "resistivity_times_mean_free_path_along_best_axis_1e-16_ohm_m2": 7.32, "resistivity_times_mean_free_path_along_worst_axis_1e-16_ohm_m2": 9.04}, "ground_state": {"method": "r²SCAN", "program": "dft", "energy_above_hull_meV_per_atom": 186, "magnetic_order": "none"}, "notes_on_the_results": {"notes": ["The plasma frequency is 9.53 eV in the ab plane and 8.56 along c, with a root mean square of 9.22. On their own k-mesh, these sums have 0.53 states per eV and atom at the Fermi level.", "The resistivity times λ is 7.32 × 10⁻¹⁶ Ω m² in the ab plane and 9.04 along c, with a harmonic mean of 7.82.", "The remaining notes are on the crystal's structure and ground state.", "Another structure of this formula, one from the Materials Project in space group P6_3/mmc, lies 7 meV per atom below the crystal."]}, "run_times": {"this_property": ["r²SCAN single point with band energies, 7 runs (4 atoms, 576 k-points): from 20 s (bands at 72 k-points) to 47 s (bands at 320 k-points) on 4 vCPUs (Intel Xeon), summing to 3.4 min.", "r²SCAN single point with band energies, 2 runs (4 atoms, 576 k-points): 15 s (bands at 1,029 k-points) and 28 s (bands at 2,439 k-points) on 16 vCPUs (Intel Xeon).", "BoltzTraP2, band interpolation and Boltzmann transport, 5 runs (4 atoms, 7 bands): from 9 s (72 irreducible k-points) to 77 s (2,439 irreducible k-points) on 4 vCPUs (AMD EPYC), summing to 2.3 min.", "Together these used 34 vCPU-minutes."]}}